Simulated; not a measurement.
{"formula": "Na3ScCl6", "space_group": "P2_1/c", "property": "spin–orbit splittings at the band edges", "method": {"name": "r²SCAN with spin–orbit coupling", "program": "dft", "known_error": "In our tests on 11 semiconductors with no atom heavier than tellurium, r²SCAN's split-off energies were typically 5% under the measured ones (in Carrier and Wei, arXiv:cond-mat/0403409), while its gaps are usually too narrow, and its spin splittings have had only one test against measurement (Sakano et al., arXiv:1205.3005)."}, "notes": ["The bands, and so the gap, were made self-consistent with spin–orbit coupling, with no atom moved.", "The crystal has an inversion, which with time reversal keeps every level twofold, so no band's spins are split.", "Coordinates of k are in the reciprocal axes of the conventional cell.", "The remaining notes are on the crystal's structure and ground state.", "The gap of a halide in r²SCAN is typically 25 to 35% too narrow, by our tests."], "structure": {"cell": {"a": 6.653, "b": 7.142, "c": 11.884, "beta": 123.66}, "sites": [["Na", "2a", 0, 0, 0], ["Na", "4e", 0.2127, 0.086, 0.7455], ["Sc", "2d", 0.5, 0, 0.5], ["Cl", "4e", 0.1306, 0.1774, 0.4354], ["Cl", "4e", 0.2601, 0.7036, 0.4255], ["Cl", "4e", 0.4037, 0.0531, 0.2665]], "relaxed_in": "r²SCAN", "starting_structure": "a calculated one from the Materials Project"}, "values": {"r²SCAN_gap_without_the_coupling_eV": 4.48, "r²SCAN_gap_with_the_coupling_eV": 4.46, "valence_top_at": "Γ", "conduction_bottom_at": "zone-boundary point k = (0.5, 0, 0)", "valence_spin_splitting_meV": 0, "valence_spin_splitting_coefficient_α_eV_Å": 0, "conduction_spin_splitting_meV": 0, "conduction_spin_splitting_coefficient_α_eV_Å": 0}, "ground_state": {"method": "r²SCAN", "program": "dft", "energy_above_hull_meV_per_atom": 0, "magnetic_order": "none"}, "notes_on_the_results": {"notes": ["Without the coupling, neither edge is a threefold level that lies clear of the other bands, so no split-off energy is given."]}, "run_times": {"this_property": ["r²SCAN+SOC single point with band energies (20 atoms, 24 k-points, with a search for the band edges over many further k-points): 21 s on 16 vCPUs (AMD EPYC)."]}}